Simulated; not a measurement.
{"formula": "NiPtF6", "space_group": "R-3", "property": "magnetic ordering temperature, exchange couplings and magnons", "method": {"name": "r²SCAN+U (U = 2.4 eV on Ni) fit to collinear orders' energies, with a classical Monte Carlo", "program": "The DFT code and UppASD 6.0.2", "known_error": "On oxides and fluorides with a U it was mostly too low, and came within a quarter of the measured ordering temperature for 7 of 9 in our first test but only 1 of 11 in a second, where it gave 0.1 to 2 times the measured one, and it was far too high for a ferromagnetic iodide."}, "notes": ["The couplings are from the energies of collinear orders, with the relaxed crystal held. 18 runs were made, in cells of up to 32 atoms. The k-meshes have 24 to 60 points.", "The Curie–Weiss temperature is much rougher than an ordering temperature, and can have the wrong sign where couplings compete.", "A coupling's neighbours are the number of such pairs that an atom of its first site has, on average.", "With the same couplings, quantum spins S would have mean-field and Curie–Weiss temperatures (S + 1)/S times as large as these classical ones.", "With a U the couplings and magnons may still be too strong. Classical spins order too low, which can hide that in the temperature.", "The values leave out spin–orbit coupling.", "The remaining notes are on the crystal's structure and ground state.", "In our tests on five chlorides and bromides, the gap in r²SCAN with a U was up to 1.5 eV too narrow. We have tested no fluoride, whose gap may be several eV too narrow.", "With spin–orbit coupling a gap in r²SCAN+U is usually too narrow, so it needn't be nearer the real one than the gap without.", "r²SCAN+U can choose the wrong magnetic order, or give one to a crystal that really has none."], "structure": {"cell": {"a": 4.923, "c": 13.672}, "sites": [["Ni", "3a", 0, 0, 0], ["Pt", "3b", 0, 0, 0.5], ["F", "18f", 0.0062, 0.3499, 0.2492]], "relaxed_in": "r²SCAN+U (U = 2.4 eV on Ni)", "starting_structure": "a measured one from the Crystallography Open Database"}, "values": {"curie_temperature_K": 11, "mean_field_temperature_K": 12, "curie_weiss_temperature_K": 12, "model_keeps_the_order": true, "magnon_bandwidth_meV": 5.2, "spin_wave_stiffness_meV_Å2": 21, "exchange_stiffness_pJ_per_m": 0.18, "mean_spins_with_what_they_induce_μB": {"Ni": 2.0}, "chief_couplings": [{"pair": "Ni–Ni", "distance_Å": 4.92, "neighbours": 6, "J_meV": 0.1}, {"pair": "Ni–Ni", "distance_Å": 5.37, "neighbours": 6, "J_meV": 0.17}, {"pair": "Ni–Ni", "distance_Å": 7.29, "neighbours": 6, "J_meV": 0.27}, {"pair": "Ni–Ni", "distance_Å": 8.79, "neighbours": 6, "J_meV": -0.01}]}, "measured": ["Measured: Curie temperature 8 K.", "Measured: Curie-Weiss temperature 4 K (LiSbF6 type)."], "ground_state": {"method": "r²SCAN+U", "program": "dft", "energy_above_hull_meV_per_atom": 0, "magnetic_order": "ferromagnetic"}, "notes_on_the_results": {"notes": ["They are fitted to E = −Σ J e·e over pairs of unit vectors, so a positive J favours parallel spins. There are 6 couplings, out to 8.8 Å, which take in those of longer bonds. Of the couplings, 2 are too small to tell from none, and taken as none. The fit misses the energies by 0.00 meV per spin, where those energies span 2.6 meV per spin.", "All of one atom's couplings add up to: Ni +3.23 meV.", "In the model this order is stable against every small turn, so no spiral, canting or other order lies lower.", "The magnons are from linear spin-wave theory without anisotropy. Their stiffness is the geometric mean of three principal values that run from 18 to 27 meV Å²."]}, "run_times": {"this_property": ["r²SCAN+U single point, 2 runs (16 atoms, 50 k-points, spin-polarised): 40 to 61 s each on 4 vCPUs (Intel Xeon).", "r²SCAN+U single point, 16 runs (spin-polarised): from 7 s (16 atoms, 60 k-points) to 72 s (32 atoms, 30 k-points) on 16 vCPUs, summing to 7.0 min.", "UppASD, classical Heisenberg Monte Carlo temperature scan with the model's ground state and spin waves (1 spin and 12 couplings per cell, supercells of some thousands of spins): 16 s on 16 vCPUs (Intel Xeon).", "Together these used 2.0 vCPU-hours."]}}